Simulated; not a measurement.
{"formula": "C6H8BKN4", "space_group": "Cmc2_1", "property": "spin–orbit splittings at the band edges", "method": {"name": "r²SCAN with spin–orbit coupling", "program": "dft", "known_error": "In our tests on 11 semiconductors with no atom heavier than tellurium, r²SCAN's split-off energies were typically 5% under the measured ones (in Carrier and Wei, arXiv:cond-mat/0403409), while its gaps are usually too narrow, and its spin splittings have had only one test against measurement (Sakano et al., arXiv:1205.3005)."}, "notes": ["The bands, and so the gap, were made self-consistent with spin–orbit coupling, with no atom moved.", "Coordinates of k are in the reciprocal axes of the conventional cell.", "The remaining notes are on the crystal's structure and ground state.", "The gap in r²SCAN+rVV10 is typically 20 to 30% too narrow, by our tests."], "values": {"r²SCAN_gap_without_the_coupling_eV": 4.92, "r²SCAN_gap_with_the_coupling_eV": 4.92, "valence_top_at": "Γ", "conduction_bottom_at": "zone-boundary point k = (1, 0, 0)", "valence_spin_splitting_meV": 0, "valence_spin_splitting_coefficient_α_eV_Å": "under 0.05", "conduction_spin_splitting_meV": 0, "conduction_spin_splitting_coefficient_α_eV_Å": "under 0.05"}, "structure": {"cell": {"a": 16.844, "b": 5.745, "c": 8.62}, "sites": [["K", "4a", 0, 0.0418, -0.0046], ["B", "4a", 0, 0.4872, 0.2285], ["C", "8b", 0.1271, 0.434, 0.8969], ["C", "8b", 0.161, 0.1023, 0.7881], ["C", "8b", 0.1828, 0.2571, 0.9065], ["N", "8b", 0.0759, 0.3821, 0.7812], ["N", "8b", 0.0966, 0.1778, 0.7126], ["H", "4a", 0, 0.2953, 0.2868], ["H", "4a", 0, 0.4811, 0.0885], ["H", "8b", 0.12, 0.4101, 0.4655], ["H", "8b", 0.189, 0.059, 0.2539], ["H", "8b", 0.2322, 0.2453, 0.9856]], "relaxed_in": "r²SCAN+rVV10", "starting_structure": "a measured one from the Crystallography Open Database"}, "ground_state": {"method": "r²SCAN+rVV10", "program": "dft", "energy_above_hull_meV_per_atom": 253, "magnetic_order": "none"}, "notes_on_the_results": {"notes": ["Without the coupling, neither edge is a threefold level that lies clear of the other bands, so no split-off energy is given.", "Spins at the valence edge: the band's two branches lie within 1 meV of each other. Near Γ they have no splitting that is linear in k, or one with a coefficient under 0.05 eV Å.", "Spins at the conduction edge: the band's two branches lie within 1 meV of each other. Near the zone-boundary point k = (1, 0, 0) they have no splitting that is linear in k, or one with a coefficient under 0.05 eV Å.", "The remaining notes are on the crystal's structure and ground state.", "Its volume ends 5% smaller than in the measured structure from which it began. The calculation leaves out thermal and zero-point expansion."]}, "run_times": {"this_property": ["r²SCAN single point (40 atoms, 24 k-points): 15 s on 4 vCPUs (AMD EPYC).", "r²SCAN single point (40 atoms, 120 k-points): 17 s on 16 vCPUs (AMD EPYC).", "r²SCAN single point with band energies, 2 runs (40 atoms, 24 k-points): 11 s (bands at 15 k-points) and 15 s (bands at 49 k-points) on 16 vCPUs (AMD EPYC).", "r²SCAN+SOC single point with band energies (40 atoms, 24 k-points, with a search for the band edges over many further k-points): 2.0 min on 16 vCPUs (Intel Xeon).", "Together these used 45 vCPU-minutes."]}}